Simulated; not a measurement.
{"formula": "V14MoRu", "space_group": "P4/mmm", "property": "magnetic moments under pressure", "method": {"name": "r²SCAN, from cells of slightly less and more volume with the shape and atoms relaxed, at 0 K", "program": "dft", "known_error": "In our tests of r²SCAN on three strongly magnetic metals, the net moment's fall with pressure was within 12% of the measured one in two of them, but three times too small in YFe₂, and in 29 crystals whose d ln m/d ln V was 1 or more, another meta-GGA found no magnetic order in half, and typically differed by a factor of two in the rest."}, "notes": ["The remaining notes are on the crystal's structure and ground state.", "r²SCAN can give a metal moments that are too large, or that the real one lacks, and can choose the wrong order."], "values": {"log_moment_slope_with_log_volume": 12.3, "hydrostatic_bulk_modulus_GPa": 195}, "structure": {"cell": {"a": 5.979, "c": 5.991}, "sites": [["V", "1a", 0, 0, 0], ["V", "1c", 0.5, 0.5, 0], ["V", "2e", 0, 0.5, 0.5], ["V", "2f", 0, 0.5, 0], ["V", "8r", 0.2513, 0.2513, 0.2487], ["Mo", "1b", 0, 0, 0.5], ["Ru", "1d", 0.5, 0.5, 0.5]], "relaxed_in": "r²SCAN", "starting_structure": "a calculated one from the Alexandria database"}, "ground_state": {"method": "r²SCAN", "program": "dft", "energy_above_hull_meV_per_atom": 13, "magnetic_order": "ferromagnetic"}, "notes_on_the_results": {"notes": ["With 2% less and more volume (steps of 0.02 in ln V), and the shape and atoms relaxed, in the same magnetic order, the pressure changes by +4.10 and −3.68 GPa, which is a bulk modulus of 195 GPa. Each 1% of volume changes a by 0.33% and c by 0.34%.", "The integral of the spin density's size, which is 0.22 μB per atom, changes by −21.49% when squeezed and by +27.52% when stretched, so d ln m/d ln V is 12.25. The net moment changes by −0.397 and +0.486 μB per formula unit."]}, "run_times": {"this_property": ["r²SCAN relaxation in a fixed cell, 5 runs (16 atoms, 432 k-points, spin-polarised): from 28 s to 57 s (both of those: 3 steps) on 16 vCPUs, summing to 3.7 min."]}}